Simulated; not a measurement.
{"material": "Ge₀.₉₀₆₂₅Sn₀.₀₉₃₇₅/ZnS₀.₅Se₀.₄₃₇₅Te₀.₀₆₂₅ on GaAs(110)", "family": "junctions between semiconductors of different families", "design": {"substrate": "GaAs", "face": "110", "first": "Ge0.90625Sn0.09375", "second": "ZnS0.5Se0.4375Te0.0625"}, "junction": "Ge₀.₉₀₆₂₅Sn₀.₀₉₃₇₅/ZnS₀.₅Se₀.₄₃₇₅Te₀.₀₆₂₅ on GaAs(110)", "substrate": "GaAs", "face": "110", "method": "VASP. Each layer is strained to the substrate's lattice and relaxed in r²SCAN+rVV10. Its band edges are HSE06's, plus the shift that spin–orbit coupling gives the valence edge in r²SCAN. A superlattice of the two, relaxed in r²SCAN, lines them up. An alloy's conduction edge is the centre of its lowest unfolded valley. Its valence edge comes from the centre of its cell's three top levels, split again by the standard three-band formula, with its parents' calculated splitting under this strain and the cell's own strength of spin–orbit coupling.", "check_against_measurements": {"summary": "Against 14 measured junctions between families, the barrier for holes missed by 0.38 eV on average and by up to 0.75. Ten have germanium or its tin alloy as one side, six of them from one laboratory, and all ten steps came out too large in size. Only two join a III–V to a II–VI, and both came out about 0.2 eV too small. The other two, with silicon and copper chloride, came out 0.6 eV too small, and silicon-rich layers were left out of these rules after that was seen. Ten were measured on (001), where the offset depends on the interface's make-up, and all were calculated on (110). Barriers for electrons missed by 0.34 on average, their changes were no better than predicting none, and the gaps weren't scored.", "properties": {"barrier for holes": {"bar": "missed, with values 0.38 eV off on average against a bar of 0.34, though its error in a change is 0.17 where predicting no change has 0.49", "least_change_taken_as_resolved": "0.65 eV"}}, "failed": {"barrier for electrons": "an error in a change of 0.34 eV, against a bar of 0.17 and 0.33 for predicting no change"}}, "limits": "The atoms are at rest and the interfaces abrupt. Each layer is taken as coherent and uniform, whether or not it could be grown so. This method's gaps are mostly too small, by up to about 0.3 eV in cubic III–V compounds, 0.5 in cubic II–VI ones and 0.9 in ZnO, so it can close a narrow gap that is really open. Real interfaces between families mix and dope each other, which is left out. Against the centre of the top levels in cells of 256 atoms, in r²SCAN without spin–orbit coupling, an alloy's valence edge was mostly within 0.04 eV, but up to 0.12 too low in alloys of very unlike anions, whose highest, partly localised level lay up to 0.18 above it. The small cell also mixes the valleys, so the conduction edge can lie 0.3 eV above the cell's lowest level, and is then uncertain by about 0.1.", "definition": "A barrier is the step in energy that a carrier meets in passing from the first layer into the second, as the mean of the superlattice's two interfaces. For electrons it is the second layer's conduction edge less the first's, and for holes the first layer's valence edge less the second's.", "barriers_eV": {"HSE06": {"electrons": 0.179, "holes": 1.735}, "HSE06 with spin–orbit coupling": {"electrons": 0.179, "holes": 1.768}}, "alignment_as_calculated": "of type I, with both carriers in the first layer, though its smaller barrier is near enough to zero for the method's error to change the type", "first_layer": {"material": "Ge0.90625Sn0.09375", "cell": "one special quasirandom structure of 32 atoms", "unstrained_a_by_Vegards_law_A": 5.733, "mean_strain_in_plane_percent": -1.43, "strain_along_growth_axis_percent": 0.88, "mean_tensile_stress_in_plane_GPa": -2.5, "mean_bond_lengths_A": {"Ge–Ge": 2.445, "Ge–Sn": 2.567, "Sn–Sn": 2.691}, "band_gap_eV": {"HSE06": 0.471, "HSE06 with spin–orbit coupling": 0.366}, "HSE06_valleys_above_conduction_edge_eV": {"L": [0.25, 0.24, 0.0, 0.0], "Γ": [0.1], "Δ": [0.43, 0.42, 0.24], "X": [0.59, 0.54, 0.31]}, "splitting_of_top_two_valence_bands_from_its_parents_under_this_strain_eV": 0.104, "small_cells_own_highest_level_above_the_valence_edge_eV": 0.015, "structure_before_relaxing": {"cell_A": [[7.992, 0.0, 0.0], [0.0, 11.302, 0.0], [0.0, 0.0, 8.178]], "symbols": ["Ge", "Ge", "Ge", "Ge", "Ge", "Ge", "Ge", "Ge", "Ge", "Ge", "Ge", "Ge", "Ge", "Ge", "Sn", "Ge", "Ge", "Ge", "Ge", "Ge", "Ge", "Ge", "Ge", "Ge", "Ge", "Ge", "Ge", "Ge", "Ge", "Sn", "Ge", "Sn"], "positions_A": [[0.0, 0.0, 1.022], [0.0, 1.413, 3.067], [1.998, 2.826, 3.067], [1.998, 4.238, 1.022], [0.0, 0.0, 5.111], [0.0, 1.413, 7.156], [1.998, 2.826, 7.156], [1.998, 4.238, 5.111], [0.0, 5.651, 1.022], [0.0, 7.064, 3.067], [1.998, 8.476, 3.067], [1.998, 9.889, 1.022], [0.0, 5.651, 5.111], [0.0, 7.064, 7.156], [1.998, 8.476, 7.156], [1.998, 9.889, 5.111], [3.996, 0.0, 1.022], [3.996, 1.413, 3.067], [5.994, 2.826, 3.067], [5.994, 4.238, 1.022], [3.996, 0.0, 5.111], [3.996, 1.413, 7.156], [5.994, 2.826, 7.156], [5.994, 4.238, 5.111], [3.996, 5.651, 1.022], [3.996, 7.064, 3.067], [5.994, 8.476, 3.067], [5.994, 9.889, 1.022], [3.996, 5.651, 5.111], [3.996, 7.064, 7.156], [5.994, 8.476, 7.156], [5.994, 9.889, 5.111]]}, "structure_after_relaxing": {"cell_A": [[7.992, 0.0, 0.0], [0.0, 11.302, 0.0], [0.0, 0.0, 8.179]], "symbols": ["Ge", "Ge", "Ge", "Ge", "Ge", "Ge", "Ge", "Ge", "Ge", "Ge", "Ge", "Ge", "Ge", "Ge", "Sn", "Ge", "Ge", "Ge", "Ge", "Ge", "Ge", "Ge", "Ge", "Ge", "Ge", "Ge", "Ge", "Ge", "Ge", "Sn", "Ge", "Sn"], "positions_A": [[-0.011, 0.052, 1.056], [-0.003, 1.447, 3.054], [1.979, 2.831, 3.052], [1.979, 4.2, 1.04], [0.062, 0.13, 5.083], [0.015, 1.431, 7.172], [1.998, 2.857, 7.172], [1.98, 4.207, 5.094], [0.002, 5.614, 1.039], [0.013, 7.034, 3.05], [1.995, 8.492, 3.061], [1.989, 9.98, 1.124], [-0.018, 5.638, 5.097], [-0.053, 6.959, 7.176], [1.92, 8.581, 7.148], [1.984, 9.991, 4.998], [4.014, 0.032, 1.042], [3.998, 1.453, 3.054], [6.01, 2.815, 3.066], [6.008, 4.186, 1.054], [3.932, 0.109, 5.095], [3.979, 1.428, 7.171], [5.992, 2.833, 7.156], [6.007, 4.186, 5.079], [3.989, 5.536, 1.125], [3.978, 7.028, 3.045], [5.992, 8.403, 2.982], [6.013, 9.897, 1.047], [4.007, 5.563, 5.002], [4.059, 6.948, 7.168], [6.084, 8.477, 7.258], [6.007, 9.886, 5.104]]}}, "second_layer": {"material": "ZnS0.5Se0.4375Te0.0625", "cell": "one special quasirandom structure of 32 atoms", "unstrained_a_by_Vegards_law_A": 5.537, "mean_strain_in_plane_percent": 2.06, "strain_along_growth_axis_percent": -1.47, "mean_tensile_stress_in_plane_GPa": 2.8, "mean_bond_lengths_A": {"Zn–S": 2.364, "Zn–Se": 2.463, "Zn–Te": 2.586}, "band_gap_eV": {"HSE06": 2.386, "HSE06 with spin–orbit coupling": 2.313}, "HSE06_valleys_above_conduction_edge_eV": {"Γ": [0.0], "L": [1.1, 1.1, 1.36, 1.37], "X": [1.32, 1.32, 1.29], "Δ": [1.46, 1.46, 1.42]}, "splitting_of_top_two_valence_bands_from_its_parents_under_this_strain_eV": 0.155, "small_cells_own_highest_level_above_the_valence_edge_eV": 0.157, "structure_before_relaxing": {"cell_A": [[7.992, 0.0, 0.0], [0.0, 11.302, 0.0], [0.0, 0.0, 7.735]], "symbols": ["Zn", "S", "Zn", "S", "Zn", "S", "Zn", "S", "Zn", "Se", "Zn", "S", "Zn", "S", "Zn", "Se", "Zn", "Se", "Zn", "S", "Zn", "S", "Zn", "Se", "Zn", "Se", "Zn", "Te", "Zn", "Se", "Zn", "Se"], "positions_A": [[0.0, 0.0, 0.967], [0.0, 1.413, 2.901], [1.998, 2.826, 2.901], [1.998, 4.238, 0.967], [0.0, 0.0, 4.835], [0.0, 1.413, 6.768], [1.998, 2.826, 6.768], [1.998, 4.238, 4.835], [0.0, 5.651, 0.967], [0.0, 7.064, 2.901], [1.998, 8.476, 2.901], [1.998, 9.889, 0.967], [0.0, 5.651, 4.835], [0.0, 7.064, 6.768], [1.998, 8.476, 6.768], [1.998, 9.889, 4.835], [3.996, 0.0, 0.967], [3.996, 1.413, 2.901], [5.994, 2.826, 2.901], [5.994, 4.238, 0.967], [3.996, 0.0, 4.835], [3.996, 1.413, 6.768], [5.994, 2.826, 6.768], [5.994, 4.238, 4.835], [3.996, 5.651, 0.967], [3.996, 7.064, 2.901], [5.994, 8.476, 2.901], [5.994, 9.889, 0.967], [3.996, 5.651, 4.835], [3.996, 7.064, 6.768], [5.994, 8.476, 6.768], [5.994, 9.889, 4.835]]}, "structure_after_relaxing": {"cell_A": [[7.992, 0.0, 0.0], [0.0, 11.302, 0.0], [0.0, 0.0, 7.716]], "symbols": ["Zn", "S", "Zn", "S", "Zn", "S", "Zn", "S", "Zn", "Se", "Zn", "S", "Zn", "S", "Zn", "Se", "Zn", "Se", "Zn", "S", "Zn", "S", "Zn", "Se", "Zn", "Se", "Zn", "Te", "Zn", "Se", "Zn", "Se"], "positions_A": [[0.143, 0.135, 0.961], [0.039, 1.493, 2.889], [1.934, 2.896, 2.9], [1.98, 4.217, 0.945], [0.007, 0.124, 4.824], [0.031, 1.492, 6.754], [1.991, 2.83, 6.748], [1.976, 4.21, 4.845], [0.007, 5.556, 0.902], [0.037, 7.014, 2.89], [1.989, 8.533, 2.823], [1.973, 9.946, 0.94], [0.085, 5.601, 4.891], [0.047, 7.011, 6.761], [1.929, 8.466, 6.812], [1.977, 9.94, 4.839], [3.844, 0.069, 0.894], [3.969, 1.495, 2.89], [6.071, 2.819, 2.824], [6.017, 4.219, 0.94], [3.988, 0.059, 4.891], [3.961, 1.497, 6.754], [5.996, 2.757, 6.81], [6.012, 4.224, 4.838], [3.995, 5.491, 0.957], [3.947, 7.012, 2.886], [5.986, 8.366, 2.984], [6.009, 9.941, 0.951], [3.909, 5.539, 4.83], [3.963, 7.025, 6.759], [6.077, 8.308, 6.674], [6.013, 9.942, 4.847]]}}, "superlattice_before_relaxing": {"cell_A": [[7.992, 0.0, 0.0], [0.0, 11.302, 0.0], [0.0, 0.0, 31.79]], "symbols": ["Ge", "Ge", "Ge", "Ge", "Ge", "Ge", "Ge", "Ge", "Ge", "Ge", "Ge", "Ge", "Ge", "Ge", "Sn", "Ge", "Ge", "Ge", "Ge", "Ge", "Ge", "Ge", "Ge", "Ge", "Ge", "Ge", "Ge", "Ge", "Ge", "Sn", "Ge", "Sn", "Ge", "Ge", "Ge", "Ge", "Ge", "Ge", "Ge", "Ge", "Ge", "Ge", "Ge", "Ge", "Ge", "Ge", "Sn", "Ge", "Ge", "Ge", "Ge", "Ge", "Ge", "Ge", "Ge", "Ge", "Ge", "Ge", "Ge", "Ge", "Ge", "Sn", "Ge", "Sn", "Zn", "S", "Zn", "S", "Zn", "S", "Zn", "S", "Zn", "Se", "Zn", "S", "Zn", "S", "Zn", "Se", "Zn", "Se", "Zn", "S", "Zn", "S", "Zn", "Se", "Zn", "Se", "Zn", "Te", "Zn", "Se", "Zn", "Se", "Zn", "S", "Zn", "S", "Zn", "S", "Zn", "S", "Zn", "Se", "Zn", "S", "Zn", "S", "Zn", "Se", "Zn", "Se", "Zn", "S", "Zn", "S", "Zn", "Se", "Zn", "Se", "Zn", "Te", "Zn", "Se", "Zn", "Se"], "positions_A": [[7.981, 0.052, 1.056], [7.989, 1.447, 3.054], [1.979, 2.831, 3.052], [1.979, 4.2, 1.04], [0.062, 0.13, 5.083], [0.015, 1.431, 7.172], [1.998, 2.857, 7.172], [1.98, 4.207, 5.094], [0.002, 5.614, 1.039], [0.013, 7.034, 3.05], [1.995, 8.492, 3.061], [1.989, 9.98, 1.124], [7.974, 5.638, 5.097], [7.938, 6.959, 7.176], [1.92, 8.581, 7.148], [1.984, 9.991, 4.998], [4.014, 0.032, 1.042], [3.998, 1.453, 3.054], [6.01, 2.815, 3.066], [6.008, 4.186, 1.054], [3.932, 0.109, 5.095], [3.979, 1.428, 7.171], [5.992, 2.833, 7.156], [6.007, 4.186, 5.079], [3.989, 5.536, 1.125], [3.978, 7.028, 3.045], [5.992, 8.403, 2.982], [6.013, 9.897, 1.047], [4.007, 5.563, 5.002], [4.059, 6.948, 7.168], [6.084, 8.477, 7.258], [6.007, 9.886, 5.104], [7.981, 0.052, 9.236], [7.989, 1.447, 11.233], [1.979, 2.831, 11.231], [1.979, 4.2, 9.22], [0.062, 0.13, 13.262], [0.015, 1.431, 15.351], [1.998, 2.857, 15.351], [1.98, 4.207, 13.273], [0.002, 5.614, 9.218], [0.013, 7.034, 11.23], [1.995, 8.492, 11.241], [1.989, 9.98, 9.304], [7.974, 5.638, 13.277], [7.938, 6.959, 15.355], [1.92, 8.581, 15.327], [1.984, 9.991, 13.178], [4.014, 0.032, 9.221], [3.998, 1.453, 11.233], [6.01, 2.815, 11.245], [6.008, 4.186, 9.233], [3.932, 0.109, 13.274], [3.979, 1.428, 15.35], [5.992, 2.833, 15.336], [6.007, 4.186, 13.258], [3.989, 5.536, 9.304], [3.978, 7.028, 11.224], [5.992, 8.403, 11.161], [6.013, 9.897, 9.227], [4.007, 5.563, 13.181], [4.059, 6.948, 15.348], [6.084, 8.477, 15.438], [6.007, 9.886, 13.283], [0.143, 0.135, 17.319], [0.039, 1.493, 19.247], [1.934, 2.896, 19.258], [1.98, 4.217, 17.304], [0.007, 0.124, 21.182], [0.031, 1.492, 23.112], [1.991, 2.83, 23.106], [1.976, 4.21, 21.203], [0.007, 5.556, 17.261], [0.037, 7.014, 19.248], [1.989, 8.533, 19.182], [1.973, 9.946, 17.298], [0.085, 5.601, 21.25], [0.047, 7.011, 23.119], [1.929, 8.466, 23.171], [1.977, 9.94, 21.197], [3.844, 0.069, 17.252], [3.969, 1.495, 19.248], [6.071, 2.819, 19.182], [6.017, 4.219, 17.298], [3.988, 0.059, 21.249], [3.961, 1.497, 23.112], [5.996, 2.757, 23.168], [6.012, 4.224, 21.196], [3.995, 5.491, 17.315], [3.947, 7.012, 19.244], [5.986, 8.366, 19.342], [6.009, 9.941, 17.309], [3.909, 5.539, 21.188], [3.963, 7.025, 23.117], [6.077, 8.308, 23.033], [6.013, 9.942, 21.205], [0.143, 0.135, 25.035], [0.039, 1.493, 26.963], [1.934, 2.896, 26.974], [1.98, 4.217, 25.019], [0.007, 0.124, 28.898], [0.031, 1.492, 30.828], [1.991, 2.83, 30.822], [1.976, 4.21, 28.919], [0.007, 5.556, 24.976], [0.037, 7.014, 26.964], [1.989, 8.533, 26.897], [1.973, 9.946, 25.014], [0.085, 5.601, 28.965], [0.047, 7.011, 30.835], [1.929, 8.466, 30.886], [1.977, 9.94, 28.913], [3.844, 0.069, 24.968], [3.969, 1.495, 26.964], [6.071, 2.819, 26.898], [6.017, 4.219, 25.014], [3.988, 0.059, 28.965], [3.961, 1.497, 30.828], [5.996, 2.757, 30.884], [6.012, 4.224, 28.912], [3.995, 5.491, 25.031], [3.947, 7.012, 26.96], [5.986, 8.366, 27.058], [6.009, 9.941, 25.025], [3.909, 5.539, 28.904], [3.963, 7.025, 30.833], [6.077, 8.308, 30.748], [6.013, 9.942, 28.921]]}, "superlattice_after_relaxing": {"cell_A": [[7.992, 0.0, 0.0], [0.0, 11.302, 0.0], [0.0, 0.0, 31.79]], "symbols": ["Ge", "Ge", "Ge", "Ge", "Ge", "Ge", "Ge", "Ge", "Ge", "Ge", "Ge", "Ge", "Ge", "Ge", "Sn", "Ge", "Ge", "Ge", "Ge", "Ge", "Ge", "Ge", "Ge", "Ge", "Ge", "Ge", "Ge", "Ge", "Ge", "Sn", "Ge", "Sn", "Ge", "Ge", "Ge", "Ge", "Ge", "Ge", "Ge", "Ge", "Ge", "Ge", "Ge", "Ge", "Ge", "Ge", "Sn", "Ge", "Ge", "Ge", "Ge", "Ge", "Ge", "Ge", "Ge", "Ge", "Ge", "Ge", "Ge", "Ge", "Ge", "Sn", "Ge", "Sn", "Zn", "S", "Zn", "S", "Zn", "S", "Zn", "S", "Zn", "Se", "Zn", "S", "Zn", "S", "Zn", "Se", "Zn", "Se", "Zn", "S", "Zn", "S", "Zn", "Se", "Zn", "Se", "Zn", "Te", "Zn", "Se", "Zn", "Se", "Zn", "S", "Zn", "S", "Zn", "S", "Zn", "S", "Zn", "Se", "Zn", "S", "Zn", "S", "Zn", "Se", "Zn", "Se", "Zn", "S", "Zn", "S", "Zn", "Se", "Zn", "Se", "Zn", "Te", "Zn", "Se", "Zn", "Se"], "positions_A": [[7.995, 0.046, 1.088], [8.0, 1.627, 2.975], [1.986, 3.033, 3.034], [1.995, 4.271, 0.945], [0.057, 0.319, 5.026], [0.019, 1.617, 7.122], [2.002, 3.038, 7.152], [1.981, 4.377, 5.081], [0.014, 5.687, 1.097], [0.015, 7.222, 3.029], [1.991, 8.685, 3.046], [1.988, 9.929, 0.946], [7.972, 5.8, 5.056], [7.945, 7.132, 7.125], [1.925, 8.759, 7.129], [1.98, 10.179, 4.982], [3.987, 0.04, 1.097], [3.987, 1.626, 3.006], [6.006, 3.005, 3.036], [5.989, 4.293, 0.976], [3.936, 0.286, 5.053], [3.98, 1.61, 7.125], [5.993, 3.012, 7.152], [6.011, 4.337, 5.07], [3.976, 5.676, 1.105], [3.975, 7.225, 2.994], [5.993, 8.595, 2.975], [5.998, 9.937, 0.946], [4.013, 5.72, 4.93], [4.06, 7.116, 7.097], [6.087, 8.643, 7.232], [6.011, 10.062, 5.093], [7.983, 0.232, 9.178], [7.987, 1.608, 11.189], [1.985, 2.984, 11.202], [1.982, 4.374, 9.201], [0.065, 0.311, 13.234], [0.054, 1.52, 15.367], [2.0, 2.97, 15.208], [1.992, 4.421, 13.198], [0.008, 5.793, 9.168], [0.013, 7.223, 11.162], [1.998, 8.673, 11.233], [1.991, 10.16, 9.29], [7.995, 5.838, 13.195], [7.98, 6.961, 15.363], [1.951, 8.623, 15.277], [1.993, 10.174, 13.192], [4.016, 0.209, 9.162], [4.01, 1.62, 11.172], [6.015, 2.995, 11.239], [6.011, 4.37, 9.222], [3.936, 0.307, 13.223], [3.951, 1.522, 15.347], [6.002, 2.876, 15.225], [6.007, 4.4, 13.243], [3.989, 5.72, 9.249], [3.988, 7.225, 11.158], [5.999, 8.602, 11.107], [6.016, 10.081, 9.177], [4.001, 5.786, 13.121], [4.043, 6.902, 15.439], [6.083, 8.404, 15.212], [6.003, 10.063, 13.24], [0.149, 0.12, 17.333], [0.034, 1.325, 19.353], [1.93, 2.699, 19.304], [1.967, 4.064, 17.349], [0.01, -0.058, 21.256], [0.027, 1.332, 23.162], [1.984, 2.67, 23.133], [1.974, 4.05, 21.229], [0.002, 5.453, 17.233], [0.039, 6.842, 19.292], [1.988, 8.347, 19.247], [1.972, 9.912, 17.467], [0.084, 5.443, 21.295], [0.043, 6.85, 23.165], [1.927, 8.297, 23.203], [1.982, 9.773, 21.245], [3.841, 0.045, 17.242], [3.978, 1.335, 19.33], [6.078, 2.617, 19.227], [6.042, 4.023, 17.327], [3.992, -0.111, 21.312], [3.958, 1.338, 23.162], [5.994, 2.598, 23.185], [6.014, 4.067, 21.214], [4.013, 5.3, 17.386], [3.947, 6.838, 19.318], [5.987, 8.175, 19.359], [6.016, 9.856, 17.376], [3.911, 5.371, 21.257], [3.963, 6.864, 23.174], [6.074, 8.147, 23.063], [6.013, 9.768, 21.219], [0.138, -0.028, 25.077], [0.034, 1.344, 26.992], [1.924, 2.752, 26.987], [1.976, 4.066, 25.038], [-0.008, -0.046, 28.905], [-0.007, 1.321, 30.859], [1.983, 2.711, 30.906], [1.966, 4.042, 28.937], [0.001, 5.399, 25.025], [0.031, 6.852, 27.017], [1.979, 8.369, 26.896], [1.97, 9.79, 25.03], [0.071, 5.432, 29.022], [0.008, 6.939, 30.863], [1.918, 8.392, 30.905], [1.966, 9.794, 28.875], [3.841, -0.086, 25.02], [3.959, 1.35, 27.01], [6.065, 2.658, 26.903], [6.014, 4.061, 25.028], [3.982, -0.116, 28.988], [3.984, 1.318, 30.882], [5.987, 2.693, 30.962], [6.011, 4.055, 28.907], [3.997, 5.332, 25.08], [3.936, 6.85, 27.01], [5.976, 8.197, 27.094], [6.004, 9.778, 25.058], [3.912, 5.349, 28.939], [3.987, 6.969, 30.8], [6.074, 8.38, 30.926], [6.006, 9.797, 28.931]]}, "run_times": ["r²SCAN+rVV10 relaxation of a strained layer in VASP, 2 runs (32 atoms): 2,026 to 2,312 s each on 16 vCPUs (AMD EPYC).", "r²SCAN and HSE06 levels of a strained layer in VASP, 2 runs (32 atoms): 1,768 to 4,309 s each on 16 vCPUs (AMD EPYC).", "r²SCAN levels of a strained layer, without and with spin–orbit coupling, in VASP, 2 runs (32 atoms): 584 to 1,283 s each on 16 vCPUs (AMD EPYC).", "r²SCAN relaxation of the superlattice in VASP (128 atoms): 4,672 s on 60 vCPUs (AMD EPYC)."]}